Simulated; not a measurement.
{"formula": "Mn6Rh5Pt", "space_group": "Cmmm", "property": "relaxed structure and formation energy", "method": {"name": "r²SCAN", "program": "dft", "known_error": "On magnetic metals in our tests, it missed measured formation enthalpies by 0.08 eV per atom and volumes by 2% on average. Its competing phases and elements may have used any of our builds. Put on one zero, their energies agreed within 0.13 meV per atom in nine of ten, but about one magnetic run in fifty ended in another state."}, "notes": ["A learned potential took the relaxation's first steps, and DFT finished it. No distortion of lower symmetry was looked for, except any that an order of spins or orbitals brings, so the crystal may be unstable against one.", "The values with spin–orbit coupling rest on a further run, with no atom moved and the spins started along c. All the others leave it out.", "The hull is built from a list of measured and predicted phases of these elements, in the same method. Most of those were relaxed by a learned potential and then loosely by DFT, which in a few left the potential's cell as it was.", "In our tests the cohesive energies of 22 transition metals missed by 0.4 eV per atom on average, and a compound carries its elements' errors in proportion.", "The states at the Fermi level are averaged over about 0.1 eV.", "A label such as Mn1 counts that element's sites, in the structure's order.", "The formation energy is relative to antiferromagnetic δ-Mn (lower in r²SCAN than its usual form), fcc Rh and fcc Pt.", "Our list of phases has no other structure of this formula, so none was compared.", "r²SCAN can give a metal moments that are too large, or that the real one lacks, and can choose the wrong order.", "r²SCAN's large moments on Mn made several metals' volumes over 5% too large in our tests."], "caution": "Some of these results are doubtful; see the notes after them.", "values": {"formation_energy_eV_per_atom": -0.476, "energy_above_hull_meV_per_atom": 9, "cohesive_energy_eV_per_atom": 4.83, "band_gap_eV": 0.0, "states_at_fermi_level_per_eV_per_atom": 0.49, "unenhanced_sommerfeld_coefficient_mJ_per_K2_per_mol_of_atoms": 1.16, "density_g_per_cm3": 10.15, "volume_Å3_per_atom": 14.17, "magnetic_order": "antiferromagnetic", "kind_of_order_is_decided_in_this_method": true, "net_moment_μB_per_formula_unit": 0.0, "formation_energy_with_spin_orbit_eV_per_atom": -0.47, "band_gap_with_spin_orbit_eV": 0.0, "states_at_fermi_level_with_spin_orbit_per_eV_per_atom": 0.5, "dimensions_of_bonding": 3, "is_polar": false, "nearest_neighbours_Å": {"Mn–Rh": 2.62, "Mn–Pt": 2.65}, "neighbours": {"Mn1": "6 Rh (2 at 2.62, 2 at 2.64 and 2 at 2.67 Å), 2 Pt at 2.65 Å and 5 Mn (4 at 3.03 and 1 at 3.05 Å)", "Mn2": "7 Rh at 2.62 to 2.65 Å, 1 Pt at 2.66 Å and 6 Mn at 3.01 to 3.12 Å", "Rh1": "8 Mn (4 at 2.62 and 4 at 2.65 Å), 4 Rh at 3.03 Å and 2 Pt at 3.10 Å", "Rh2": "8 Mn (2 at 2.62, 4 at 2.63 and 2 at 2.64 Å) and 6 Rh (2 at 3.00, 2 at 3.03 and 2 at 3.10 Å)", "Rh3": "8 Mn (2 at 2.63, 4 at 2.64 and 2 at 2.67 Å), 4 Rh (2 at 3.01 and 2 at 3.10 Å) and 2 Pt at 3.03 Å", "Pt": "8 Mn (4 at 2.65 and 4 at 2.66 Å) and 6 Rh (4 at 3.03 and 2 at 3.10 Å)"}, "lowest_mixture_of_other_formulas": [{"formula": "Mn4Rh3Pt", "space_group": "R-3m", "share_of_atoms": 0.667, "formation_energy_eV_per_atom": -0.518, "structure_is_by_analogy": true}, {"formula": "MnRh", "space_group": "Pm-3m", "share_of_atoms": 0.333, "formation_energy_eV_per_atom": -0.42, "structure_is_from": "the Materials Project"}], "energy_above_that_mixture_meV_per_atom": 9}, "structure": {"cell": {"a": 4.263, "b": 12.86, "c": 6.202}, "sites": [["Mn", "4k", 0, 0, 0.2459], ["Mn", "8n", 0, 0.3325, 0.2481], ["Rh", "2b", 0.5, 0, 0], ["Rh", "4i", 0, 0.1678, 0], ["Rh", "4j", 0, 0.1676, 0.5], ["Pt", "2c", 0.5, 0, 0.5]], "relaxed_in": "r²SCAN", "before_relaxation": {"source": "a guess, made by putting other elements into another crystal's structure, and relaxing or resizing it with learned potentials", "space_group": "Cmmm", "cell": {"a": 4.292, "b": 12.876, "c": 6.081}, "sites": [["Mn", "4k", 0, 0, 0.2455], ["Mn", "8n", 0, 0.3315, 0.2484], ["Rh", "2b", 0.5, 0, 0], ["Rh", "4i", 0, 0.1665, 0], ["Rh", "4j", 0, 0.1658, 0.5], ["Pt", "2c", 0.5, 0, 0.5]]}}, "notes_on_the_results": {"notes": ["The relaxed crystal is itself among the listed phases, one built by analogy with a form of Rh₅PtZn₆.", "Against the structure on which the magnetic orders were first compared, the lowest one's relaxation strains the crystal by up to 2.0%."]}, "run_times": {"relaxation_and_ground_state": ["The learned potential PET-OMat, first guess at the structure, which DFT may not use (12 atoms): 10 s on 4 vCPUs (Intel Xeon).", "r²SCAN single point, 6 runs (12 atoms, spin-polarised): from 14 s (72 k-points) to 34 s (192 k-points, light settings) on 4 vCPUs (Intel Xeon), summing to 2.5 min.", "r²SCAN single point, 26 runs (spin-polarised): from 10 s (24 atoms, 96 k-points, light settings) to 80 s (24 atoms, 270 k-points) on 16 vCPUs, summing to 11 min.", "r²SCAN relaxation, 6 runs (spin-polarised): from 20 s (12 atoms, 216 k-points, 4 steps) to 57 s (24 atoms, 108 k-points, 6 steps) on 16 vCPUs (Intel Xeon), summing to 4.4 min.", "r²SCAN single point with band energies (24 atoms, 270 k-points, bands at 152 k-points, spin-polarised): 1.7 min on 16 vCPUs (Intel Xeon).", "r²SCAN single point with density of states (24 atoms, 64 k-points, 512-point k-mesh for the density of states, spin-polarised): 36 s on 16 vCPUs (Intel Xeon).", "r²SCAN+SOC single point with density of states (24 atoms, 64 k-points, 512-point k-mesh for the density of states): 1.8 min on 16 vCPUs (AMD EPYC).", "Together these used 5.5 vCPU-hours."]}}